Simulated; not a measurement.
{"formula": "ZrMn6Sn6", "space_group": "P6/mmm", "property": "surface energy and work function", "of": {"face": "(1 0 -1 0)", "terminations": ["half a plane of Sn, with 4 Mn at 0.80 Å beneath it as cut", "half a plane of Sn, with ZrMn2Sn2 at 1.61 Å beneath it as cut"]}, "method": {"name": "r²SCAN on a slab", "program": "dft", "known_error": "In our r²SCAN tests on four faces of Fe and Ni, work functions were 0.25 to 1.0 eV too low, and Fe's mean surface energy matched measurement; other magnets' are untested."}, "notes": ["The slab was started in the crystal's magnetic order, and no other was tried at the face.", "The surface stress is rough: in our test on one face of a metal, it went from 0.8 to 1.9 N/m with the mesh and the thickness.", "The moments are sizes, for each element's outermost atoms, however deep those lie. Each is within a sphere whose radius is about 0.4 of its atom's shortest bond, so a change in that bond at the face changes the value by that alone.", "The cut leaves half of one plane on each side, and a face that ends in a whole plane can have very different values.", "The cut breaks 19.7 Mn–Sn (2.76 to 2.88 Å), 17.7 Sn–Sn (3.21 to 3.57 Å), 7.9 Mn–Mn (2.78 Å), 7.9 Zr–Mn (3.57 Å) and 3.9 Zr–Sn (3.21 Å) bonds per nm², for the two new faces together.", "The slab's two sides differ, so its energy and stress are their means, and any pair of numbers is in the order of the terminations.", "The slab is bare and stoichiometric. A learned potential (PET-OMat) chose its cut and starting positions, from which r²SCAN relaxed it, with its middle held. A reconstruction may have been missed, and no other thickness was tried.", "The values leave out spin–orbit coupling.", "The remaining notes are on the crystal's structure and ground state.", "r²SCAN can give a metal moments that are too large, or that the real one lacks, and can choose the wrong order.", "r²SCAN's large moments on Mn made several metals' volumes over 5% too large in our tests."], "structure": {"cell": {"a": 5.562, "c": 9.138}, "sites": [["Zr", "1a", 0, 0, 0], ["Mn", "6i", 0.5, 0, 0.2453], ["Sn", "2c", "1/3", "2/3", 0], ["Sn", "2d", "1/3", "2/3", 0.5], ["Sn", "2e", 0, 0, 0.3286]], "relaxed_in": "r²SCAN", "starting_structure": "a calculated one from the Materials Project", "slab": {"atoms": 78, "thickness_A": 14.5, "surface_cell": {"a": 5.56, "b": 18.28, "gamma": 90.0}}}, "values": {"mean_surface_energy_J_per_m2": 1.09, "work_function_eV": [4.15, 4.34], "mean_tensile_surface_stress_averaged_over_directions_N_per_m": 0.9, "outer_atoms_move_out_from_slab_middle_A": [{"Sn": 0.12}, {"Sn": -0.2}], "moment_within_spheres_of_topmost_atoms_μB": [{"Mn": 3.98}, {"Mn": 3.89}], "their_moment_within_spheres_in_the_crystal_μB": [{"Mn": 3.63}, {"Mn": 3.63}]}, "ground_state": {"method": "r²SCAN", "program": "dft", "energy_above_hull_meV_per_atom": 7, "magnetic_order": "antiferromagnetic"}, "notes_on_the_results": {"notes": ["Another cut of this face gives 1.0 J/m², as the mean of its two sides."]}, "run_times": {"this_property": ["The learned potential PET-OMat, first guess at the structure, which DFT may not use (26 atoms): 9 s on 4 vCPUs (Intel Xeon).", "The learned potential PET-OMat, screening and relaxations of candidate slabs, 3 runs (at most 96 atoms): from 65 s (1 face) to 2.2 min (5 faces) on 16 vCPUs (AMD EPYC), summing to 4.4 min.", "r²SCAN relaxation in a fixed cell (26 atoms, 49 k-points, spin-polarised, cell with vacuum, 4 steps): 74 s on 4 vCPUs (AMD EPYC 9R45).", "r²SCAN relaxation in a fixed cell, 3 runs (spin-polarised, cell with vacuum): from 8 s (52 atoms, 28 k-points, 5 steps) to 13 s (78 atoms, 14 k-points, 6 steps) on one H100 GPU, summing to 34 s.", "r²SCAN relaxation in a fixed cell (78 atoms, 14 k-points, spin-polarised, cell with vacuum, 5 steps): 5.3 min on 16 vCPUs (AMD EPYC).", "r²SCAN single point (26 atoms, 100 k-points, spin-polarised, cell with vacuum): 3.4 min on 4 vCPUs (Intel Xeon Platinum 8488C).", "r²SCAN single point, 4 runs (spin-polarised): from 5 s (26 atoms, 400 k-points) to 12 s (78 atoms, 30 k-points, cell with vacuum) on one H100 GPU, summing to 37 s.", "r²SCAN single point, 4 runs (spin-polarised): from 2.6 min (26 atoms, 480 k-points) to 5.3 min (52 atoms, 60 k-points, cell with vacuum) on 16 vCPUs, summing to 17 min.", "Together these used 7.4 vCPU-hours and 71 s of an H100.", "These runs were for 5 cuts of its faces together."]}}